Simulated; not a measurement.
{"formula": "Ca2PbSe3", "space_group": "Immm", "property": "refractive index and optical absorption", "method": {"name": "r²SCAN+rVV10 by independent particles, moved to HSE06's gap, without excitons, local fields, phonons or spin–orbit coupling", "program": "dft", "known_error": "In our tests on 54 crystals with direct gaps over 1.2 eV, it missed the refractive index measured below the gap by 3% on average, while Abbe numbers were about a quarter too high, and absorption near the edge was often only half the measured."}, "notes": ["If p, d or f levels of Pb form a band edge, spin–orbit coupling mixes them, which can shrink the spread between polarisations.", "The onsets share the error of HSE06's gap. In our tests on 56 compounds of Tl, Pb or Bi, HSE06 without spin–orbit coupling missed the measured gap by 0.5 eV on average, and was usually too wide.", "Coordinates of k are in the reciprocal axes of the conventional cell.", "The remaining notes are on the crystal's structure and ground state.", "The gap in r²SCAN+rVV10 is typically 20 to 30% too narrow, by our tests.", "With spin–orbit coupling a gap in r²SCAN+rVV10 is usually too narrow, so it needn't be nearer the real one than the gap without."], "caution": "Some of these results are doubtful; see the notes after them.", "structure": {"cell": {"a": 4.227, "b": 6.005, "c": 12.77}, "sites": [["Ca", "4i", 0, 0, 0.3348], ["Pb", "2a", 0, 0, 0], ["Se", "2d", 0.5, 0, 0.5], ["Se", "4j", 0.5, 0, 0.174]], "relaxed_in": "r²SCAN+rVV10", "starting_structure": "a calculated one from the Alexandria database"}, "values": {"refractive_index_at_long_wavelengths": 2.73, "electronic_permittivity": 7.43, "refractive_index_at_589_nm": 3.1, "refractive_index_at_589_nm_by_polarisation": {"along a": 2.83, "along b": 3.55, "along c": 2.86}, "birefringence_at_long_wavelengths": 0.296, "birefringence_at_589_nm": 0.713, "abbe_number": null, "onset_of_direct_absorption_at_1_per_μm_eV": 2.54, "onset_above_band_gap_eV": 0.04, "onset_of_direct_absorption_at_10_per_μm_eV": 2.63, "direct_absorption_at_589_nm_per_μm": 0, "efficiency_of_an_ideal_solar_cell_0.5_μm_thick_by_direct_absorption_percent": 11.6}, "ground_state": {"method": "r²SCAN+rVV10", "program": "dft", "energy_above_hull_meV_per_atom": 17, "magnetic_order": "none"}, "notes_on_the_results": {"notes": ["Every transition is moved up by 0.23 eV, which makes the least direct gap 2.53 eV, as in HSE06. The band gap in HSE06 is 2.50 eV, and without phonons nothing is absorbed between the two.", "The transition across r²SCAN+rVV10's least direct gap, at the zone-boundary point k = (0, 0.5, 0.5), is allowed: its Kane energy 2|p|²/m is 4.11 eV, as a mean over polarisations (0.00 along a, 11 along b and 0.84 along c).", "Some polarisation reaches 1 per μm at 2.53 eV, and at 3.34 eV all of them do, a spread of 0.81 eV. By axis, it is first reached at 3.34 eV along a, 2.53 eV along b and 2.76 eV along c.", "Up to 10 eV, the mean ε₂, smoothed by 0.1 eV, has peaks of 8.4 at 2.8 eV and 17 at 4.9 eV.", "The mean index rises by 0.7467 from 656 to 486 nm, for an Abbe number of 2.8, which doesn't count, since the crystal absorbs at or near those wavelengths.", "Sunlight (AM1.5G) offers 6.2 mA/cm² above the band gap of 2.50 eV, of which a film 500 nm thick on a mirror, with no reflection at its front, absorbs 5.8. With only the radiative loss of a perfect absorber with that gap, a film's efficiency would be 11.6%.", "Spin–orbit coupling, which is left out, narrows the least direct gap by 0.53 eV, and may move the onsets by as much. The absorption at 589 nm could then be much stronger. A solar cell's efficiency could be far from this one."]}, "run_times": {"this_property": ["HSE06 single point with band energies (6 atoms, 72 k-points, bands at 3 k-points): 24 s on 16 vCPUs (Intel Xeon).", "r²SCAN+rVV10 single point with independent-particle optics (6 atoms, 120 k-points, 60-point k-mesh for the optics, 81 bands, k·p interpolation between the k-points): 47 s on 4 vCPUs (Intel Xeon).", "r²SCAN+rVV10 single point with independent-particle optics (6 atoms, 120 k-points, 1 k-point for the optics, 22 empty bands): 10 s on 4 vCPUs (AMD EPYC).", "Together these used 10 vCPU-minutes."]}}